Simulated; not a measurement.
{"material": "amorphous Nb₀.₆Dy₀.₄O₂.₁ on 4H-SiC", "family": "amorphous insulators on GaN and silicon carbide", "design": {"channel": "4H-SiC", "host": "Nb", "guest": "Dy", "share": 0.4, "nitrogen": 0}, "what": "one periodic stack of amorphous Nb₀.₆Dy₀.₄O₂.₁ and 4H-SiC(0001), with two interfaces", "formula": "Dy12Nb18C120H24O75Si120", "method": "Quenched from the melt with the learned potential PET-MAD, and partly relaxed in r²SCAN (our DFT code) with the channel's inner planes held. The barriers use this stack's line-up, HSE06 edges for the channel, and dielectric-dependent PBE0 edges for the vibrating glass. The channel is two mirrored halves, whose backs are capped with hydrogen and face each other across a gap.", "check_against_measurements": {"summary": "Barriers for holes were compared with 18 photoemission values from three groups, mostly of simple oxides on GaN. A change of insulator within one group's values was 0.63 eV off, against 1.03 eV for predicting no change, but among the metal oxides alone it was hardly better than predicting no change. Barriers for electrons failed the same check (1.6 eV off, no better than no change), and oxynitrides, the interface's own dipole and the other properties are unchecked.", "properties": {"barrier for holes": {"bar": "missed, with an error in a change of 0.63 eV, where 0.5 was allowed and predicting no change gives 1.03", "least_change_taken_as_resolved": "0.65 eV"}}, "failed": {"barrier for electrons": "an error in a change of 1.63 eV, against a bar of 0.50 and 1.60 for predicting no change"}}, "known_limit": "Against 12 measured cases on GaN and SiC, ten of this method's conduction edges were within about 0.8 eV, as often high as low. MgO's was about 3 eV too low, and that of an oxide of Al and Ti 1.5 eV too high. So a change in the barrier for electrons between insulators was no better than predicting none. Where our DFT code holds a lanthanide's 4f shell in the core, it uses pslibrary's PAW files with an added f projector. That projector was set by agreement with VASP, so a repeat in VASP isn't wholly independent.", "caveats": ["The learned potential treated Dy as Y. DFT has Dy with its 4f shell in the core, so the edges leave out any 4f levels.", "By our own rule, a cell is partly crystallised if its cations' strongest Bragg peak is over half a perfect crystal's. Glassy ones have 0.15 to 0.4 of it, and some lie between.", "The hybrid's gaps of these glasses can miss those of real films by about 2 eV either way. Silica's is 9.9 eV against a measured 8.9 (Afanas'ev and Stesmans, 2000), and MgO's barriers on GaN are 2.3 eV for holes and 0.1 for electrons, against a measured 1.2 and 2.8 (Supardan and colleagues, 2019)."], "quench_ps": 13.8, "partly_crystallised": false, "strongest_bragg_peak_of_the_cations": 0.357, "barriers_ev": {"electrons": -0.329, "holes": 2.4}, "r2scan_gap_at_one_k_point_ev": 1.632, "largest_force_left_ev_angstrom": 0.809, "structure_from_learned_potential": {"lattice_angstrom": [[9.228, 5.328, 0.0], [-9.228, 5.328, 0.0], [0.0, 0.0, 45.218]], "sites_fractional": [["Si", 0.0017, 0.502, 0.6078], ["Si", 0.1657, 0.8313, 0.6072], ["Si", 0.9968, 0.0016, 0.6057], ["Si", 0.1702, 0.338, 0.6053], ["Si", 0.3336, 0.67, 0.6069], ["Si", 0.3284, 0.1659, 0.6041], ["Si", 0.503, 0.5064, 0.6071], ["Si", 0.6665, 0.8339, 0.6071], ["Si", 0.4991, 0.0039, 0.6057], ["Si", 0.6654, 0.3369, 0.6047], ["Si", 0.834, 0.6705, 0.6083], ["Si", 0.8319, 0.1709, 0.6056], ["C", 0.1665, 0.6678, 0.5921], ["C", 0.3312, 0.9995, 0.5921], ["C", 0.1643, 0.168, 0.5918], ["C", 0.3367, 0.5044, 0.5923], ["C", 0.5017, 0.8378, 0.5932], ["C", 0.4975, 0.336, 0.5923], ["C", 0.6685, 0.6696, 0.5925], ["C", 0.8307, 0.0015, 0.5922], ["C", 0.6648, 0.17, 0.5917], ["C", 0.8336, 0.5031, 0.5935], ["C", 0.0002, 0.8348, 0.5929], ["C", 0.0016, 0.3358, 0.5925], ["Si", 0.1664, 0.6667, 0.5508], ["Si", 0.3326, 0.9991, 0.5503], ["Si", 0.1659, 0.1667, 0.5501], ["Si", 0.3341, 0.501, 0.5506], ["Si", 0.5004, 0.8342, 0.5509], ["Si", 0.4996, 0.3343, 0.5503], ["Si", 0.6672, 0.6673, 0.5508], ["Si", 0.8325, 0.9998, 0.5506], ["Si", 0.6662, 0.1671, 0.5501], ["Si", 0.8338, 0.5011, 0.551], ["Si", 0.9997, 0.833, 0.551], ["Si", 0.0006, 0.3341, 0.5507], ["C", 0.1667, 0.5, 0.5366], ["C", 0.3333, 0.8333, 0.5366], ["C", 0.1667, 1.0, 0.5366], ["C", 0.3333, 0.3333, 0.5366], ["C", 0.5, 0.6667, 0.5366], ["C", 0.5, 0.1667, 0.5366], ["C", 0.6667, 0.5, 0.5366], ["C", 0.8333, 0.8333, 0.5366], ["C", 0.6667, 1.0, 0.5366], ["C", 0.8333, 0.3333, 0.5366], ["C", 0.0, 0.6667, 0.5366], ["C", 0.0, 0.1667, 0.5366], ["Si", 0.1667, 0.5, 0.4947], ["Si", 0.3333, 0.8333, 0.4947], ["Si", 0.1667, 1.0, 0.4947], ["Si", 0.3333, 0.3333, 0.4947], ["Si", 0.5, 0.6667, 0.4947], ["Si", 0.5, 0.1667, 0.4947], ["Si", 0.6667, 0.5, 0.4947], ["Si", 0.8333, 0.8333, 0.4947], ["Si", 0.6667, 1.0, 0.4947], ["Si", 0.8333, 0.3333, 0.4947], ["Si", 0.0, 0.6667, 0.4947], ["Si", 0.0, 0.1667, 0.4947], ["C", 0.1667, 0.6667, 0.4807], ["C", 0.3333, 0.0, 0.4807], ["C", 0.1667, 0.1667, 0.4807], ["C", 0.3333, 0.5, 0.4807], ["C", 0.5, 0.8333, 0.4807], ["C", 0.5, 0.3333, 0.4807], ["C", 0.6667, 0.6667, 0.4807], ["C", 0.8333, 0.0, 0.4807], ["C", 0.6667, 0.1667, 0.4807], ["C", 0.8333, 0.5, 0.4807], ["C", 0.0, 0.8333, 0.4807], ["C", 0.0, 0.3333, 0.4807], ["Si", 0.1667, 0.6667, 0.439], ["Si", 0.3333, 0.0, 0.439], ["Si", 0.1667, 0.1667, 0.439], ["Si", 0.3333, 0.5, 0.439], ["Si", 0.5, 0.8333, 0.439], ["Si", 0.5, 0.3333, 0.439], ["Si", 0.6667, 0.6667, 0.439], ["Si", 0.8333, 0.0, 0.439], ["Si", 0.6667, 0.1667, 0.439], ["Si", 0.8333, 0.5, 0.439], ["Si", 0.0, 0.8333, 0.439], ["Si", 0.0, 0.3333, 0.439], ["C", 1.0, 0.5, 0.4252], ["C", 0.1667, 0.8333, 0.4252], ["C", 0.0, 0.0, 0.4252], ["C", 0.1667, 0.3333, 0.4252], ["C", 0.3333, 0.6667, 0.4252], ["C", 0.3333, 0.1667, 0.4252], ["C", 0.5, 0.5, 0.4252], ["C", 0.6667, 0.8333, 0.4252], ["C", 0.5, 1.0, 0.4252], ["C", 0.6667, 0.3333, 0.4252], ["C", 0.8333, 0.6667, 0.4252], ["C", 0.8333, 0.1667, 0.4252], ["Si", 1.0, 0.5, 0.3833], ["Si", 0.1667, 0.8333, 0.3833], ["Si", 0.0, 0.0, 0.3833], ["Si", 0.1667, 0.3333, 0.3833], ["Si", 0.3333, 0.6667, 0.3833], ["Si", 0.3333, 0.1667, 0.3833], ["Si", 0.5, 0.5, 0.3833], ["Si", 0.6667, 0.8333, 0.3833], ["Si", 0.5, 1.0, 0.3833], ["Si", 0.6667, 0.3333, 0.3833], ["Si", 0.8333, 0.6667, 0.3833], ["Si", 0.8333, 0.1667, 0.3833], ["C", 0.1667, 0.6667, 0.3694], ["C", 0.3333, 0.0, 0.3694], ["C", 0.1667, 0.1667, 0.3694], ["C", 0.3333, 0.5, 0.3694], ["C", 0.5, 0.8333, 0.3694], ["C", 0.5, 0.3333, 0.3694], ["C", 0.6667, 0.6667, 0.3694], ["C", 0.8333, 0.0, 0.3694], ["C", 0.6667, 0.1667, 0.3694], ["C", 0.8333, 0.5, 0.3694], ["C", 0.0, 0.8333, 0.3694], ["C", 0.0, 0.3333, 0.3694], ["H", 0.1667, 0.6667, 0.3457], ["H", 0.3333, 0.0, 0.3457], ["H", 0.1667, 0.1667, 0.3457], ["H", 0.3333, 0.5, 0.3457], ["H", 0.5, 0.8333, 0.3457], ["H", 0.5, 0.3333, 0.3457], ["H", 0.6667, 0.6667, 0.3457], ["H", 0.8333, 0.0, 0.3457], ["H", 0.6667, 0.1667, 0.3457], ["H", 0.8333, 0.5, 0.3457], ["H", 0.0, 0.8333, 0.3457], ["H", 0.0, 0.3333, 0.3457], ["Si", 0.0048, 0.5067, 0.9986], ["Si", 0.169, 0.8349, 0.9988], ["Si", 0.002, 0.0058, 0.0005], ["Si", 0.1744, 0.3403, 0.9996], ["Si", 0.3342, 0.6706, 0.9999], ["Si", 0.3359, 0.1727, 0.9998], ["Si", 0.5047, 0.5049, 0.0012], ["Si", 0.666, 0.8353, 0.001], ["Si", 0.5062, 0.0086, 0.9974], ["Si", 0.6701, 0.3403, 0.9995], ["Si", 0.8318, 0.6728, 0.9994], ["Si", 0.8351, 0.1726, 0.9999], ["C", 0.1688, 0.6707, 0.0141], ["C", 0.3354, 0.0039, 0.0121], ["C", 0.1691, 0.1711, 0.0141], ["C", 0.3381, 0.5058, 0.0139], ["C", 0.5005, 0.8384, 0.0131], ["C", 0.5018, 0.3373, 0.0142], ["C", 0.6678, 0.6702, 0.015], ["C", 0.8339, 0.0035, 0.0136], ["C", 0.6697, 0.1727, 0.014], ["C", 0.8377, 0.5075, 0.0128], ["C", 0.0022, 0.8374, 0.013], ["C", 0.0047, 0.339, 0.013], ["Si", 0.1668, 0.6674, 0.0555], ["Si", 0.3338, 0.0006, 0.0547], ["Si", 0.1671, 0.1673, 0.0557], ["Si", 0.334, 0.501, 0.0557], ["Si", 0.4999, 0.8346, 0.0552], ["Si", 0.5002, 0.3337, 0.0557], ["Si", 0.6669, 0.6669, 0.0561], ["Si", 0.8332, 0.0007, 0.0556], ["Si", 0.667, 0.1675, 0.0553], ["Si", 0.8344, 0.5014, 0.055], ["Si", 0.0005, 0.8337, 0.0552], ["Si", 0.0008, 0.3346, 0.0551], ["C", 0.1667, 0.5, 0.0695], ["C", 0.3333, 0.8333, 0.0695], ["C", 0.1667, 1.0, 0.0695], ["C", 0.3333, 0.3333, 0.0695], ["C", 0.5, 0.6667, 0.0695], ["C", 0.5, 0.1667, 0.0695], ["C", 0.6667, 0.5, 0.0695], ["C", 0.8333, 0.8333, 0.0695], ["C", 0.6667, 1.0, 0.0695], ["C", 0.8333, 0.3333, 0.0695], ["C", 0.0, 0.6667, 0.0695], ["C", 0.0, 0.1667, 0.0695], ["Si", 0.1667, 0.5, 0.1114], ["Si", 0.3333, 0.8333, 0.1114], ["Si", 0.1667, 1.0, 0.1114], ["Si", 0.3333, 0.3333, 0.1114], ["Si", 0.5, 0.6667, 0.1114], ["Si", 0.5, 0.1667, 0.1114], ["Si", 0.6667, 0.5, 0.1114], ["Si", 0.8333, 0.8333, 0.1114], ["Si", 0.6667, 1.0, 0.1114], ["Si", 0.8333, 0.3333, 0.1114], ["Si", 0.0, 0.6667, 0.1114], ["Si", 0.0, 0.1667, 0.1114], ["C", 0.1667, 0.6667, 0.1253], ["C", 0.3333, 0.0, 0.1253], ["C", 0.1667, 0.1667, 0.1253], ["C", 0.3333, 0.5, 0.1253], ["C", 0.5, 0.8333, 0.1253], ["C", 0.5, 0.3333, 0.1253], ["C", 0.6667, 0.6667, 0.1253], ["C", 0.8333, 0.0, 0.1253], ["C", 0.6667, 0.1667, 0.1253], ["C", 0.8333, 0.5, 0.1253], ["C", 0.0, 0.8333, 0.1253], ["C", 0.0, 0.3333, 0.1253], ["Si", 0.1667, 0.6667, 0.1671], ["Si", 0.3333, 0.0, 0.1671], ["Si", 0.1667, 0.1667, 0.1671], ["Si", 0.3333, 0.5, 0.1671], ["Si", 0.5, 0.8333, 0.1671], ["Si", 0.5, 0.3333, 0.1671], ["Si", 0.6667, 0.6667, 0.1671], ["Si", 0.8333, 0.0, 0.1671], ["Si", 0.6667, 0.1667, 0.1671], ["Si", 0.8333, 0.5, 0.1671], ["Si", 0.0, 0.8333, 0.1671], ["Si", 0.0, 0.3333, 0.1671], ["C", 1.0, 0.5, 0.1809], ["C", 0.1667, 0.8333, 0.1809], ["C", 0.0, 0.0, 0.1809], ["C", 0.1667, 0.3333, 0.1809], ["C", 0.3333, 0.6667, 0.1809], ["C", 0.3333, 0.1667, 0.1809], ["C", 0.5, 0.5, 0.1809], ["C", 0.6667, 0.8333, 0.1809], ["C", 0.5, 1.0, 0.1809], ["C", 0.6667, 0.3333, 0.1809], ["C", 0.8333, 0.6667, 0.1809], ["C", 0.8333, 0.1667, 0.1809], ["Si", 1.0, 0.5, 0.2227], ["Si", 0.1667, 0.8333, 0.2227], ["Si", 0.0, 0.0, 0.2227], ["Si", 0.1667, 0.3333, 0.2227], ["Si", 0.3333, 0.6667, 0.2227], ["Si", 0.3333, 0.1667, 0.2227], ["Si", 0.5, 0.5, 0.2227], ["Si", 0.6667, 0.8333, 0.2227], ["Si", 0.5, 1.0, 0.2227], ["Si", 0.6667, 0.3333, 0.2227], ["Si", 0.8333, 0.6667, 0.2227], ["Si", 0.8333, 0.1667, 0.2227], ["C", 0.1667, 0.6667, 0.2367], ["C", 0.3333, 0.0, 0.2367], ["C", 0.1667, 0.1667, 0.2367], ["C", 0.3333, 0.5, 0.2367], ["C", 0.5, 0.8333, 0.2367], ["C", 0.5, 0.3333, 0.2367], ["C", 0.6667, 0.6667, 0.2367], ["C", 0.8333, 0.0, 0.2367], ["C", 0.6667, 0.1667, 0.2367], ["C", 0.8333, 0.5, 0.2367], ["C", 0.0, 0.8333, 0.2367], ["C", 0.0, 0.3333, 0.2367], ["H", 0.1667, 0.6667, 0.2603], ["H", 0.3333, 0.0, 0.2603], ["H", 0.1667, 0.1667, 0.2603], ["H", 0.3333, 0.5, 0.2603], ["H", 0.5, 0.8333, 0.2603], ["H", 0.5, 0.3333, 0.2603], ["H", 0.6667, 0.6667, 0.2603], ["H", 0.8333, 0.0, 0.2603], ["H", 0.6667, 0.1667, 0.2603], ["H", 0.8333, 0.5, 0.2603], ["H", 0.0, 0.8333, 0.2603], ["H", 0.0, 0.3333, 0.2603], ["O", 0.3462, 0.8056, 0.9139], ["O", 0.1261, 0.7736, 0.8192], ["O", 0.8177, 0.1698, 0.641], ["O", 0.4734, 0.546, 0.9123], ["O", 0.1454, 0.0744, 0.7824], ["O", 0.2989, 0.1764, 0.859], ["O", 0.3411, 0.1953, 0.9633], ["O", 0.0539, 0.7929, 0.7608], ["O", 0.2382, 0.5213, 0.7641], ["O", 0.3968, 0.8631, 0.8165], ["O", 0.7952, 0.3979, 0.8966], ["Nb", 0.5037, 0.7532, 0.8232], ["O", 0.4126, 0.339, 0.7512], ["O", 0.4027, 0.7211, 0.8663], ["O", 0.3248, 0.1596, 0.641], ["Nb", 0.5569, 0.3473, 0.7248], ["Nb", 0.3905, 0.3422, 0.9338], ["O", 0.5544, 0.1906, 0.7015], ["Nb", 0.5186, 0.8856, 0.8896], ["O", 0.8695, 0.2046, 0.9047], ["O", 0.0038, 0.0124, 0.9641], ["Dy", 0.0023, 0.8447, 0.9349], ["O", 0.3044, 0.8018, 0.7658], ["O", 0.1312, 0.2537, 0.7391], ["Nb", 0.6545, 0.6623, 0.6741], ["Dy", 0.8099, 0.0716, 0.8182], ["O", 0.2342, 0.2919, 0.9068], ["Dy", 0.5374, 0.2378, 0.8627], ["O", 0.7944, 0.2378, 0.8457], ["Dy", 0.9998, 0.8626, 0.8046], ["Nb", 0.2216, 0.3256, 0.6818], ["O", 0.8851, 0.7293, 0.8496], ["Dy", 0.8299, 0.0289, 0.6705], ["O", 0.9496, 0.406, 0.7293], ["O", 0.6421, 0.3257, 0.642], ["Nb", 0.6423, 0.6849, 0.9343], ["O", 0.622, 0.9304, 0.8492], ["Nb", 0.2312, 0.1584, 0.7484], ["Nb", 0.1819, 0.6493, 0.9341], ["O", 0.014, 0.5228, 0.7824], ["Nb", 0.2133, 0.8621, 0.7334], ["O", 0.0533, 0.718, 0.7066], ["O", 0.5148, 0.5099, 0.9638], ["Dy", 0.3094, 0.4972, 0.8738], ["O", 0.5239, 0.523, 0.6436], ["O", 0.3274, 0.8067, 0.71], ["Nb", 0.4638, 0.0241, 0.7898], ["Dy", 0.4051, 0.683, 0.7382], ["O", 0.9914, 0.5367, 0.8588], ["O", 0.8409, 0.1784, 0.9637], ["Nb", 0.4891, 0.1814, 0.6625], ["O", 0.5074, 0.5751, 0.8368], ["O", 0.6831, 0.3662, 0.7527], ["O", 0.7916, 0.6219, 0.7917], ["O", 0.4952, 0.0291, 0.6429], ["O", 0.3184, 0.6614, 0.9637], ["O", 0.523, 0.0244, 0.9621], ["Nb", 0.0482, 0.3689, 0.7583], ["O", 0.1944, 0.3449, 0.6415], ["O", 0.8327, 0.6811, 0.6447], ["O", 0.5092, 0.7344, 0.7827], ["O", 0.0378, 0.6908, 0.9084], ["O", 0.9894, 0.0026, 0.6418], ["O", 0.008, 0.5047, 0.6431], ["O", 0.8189, 0.8304, 0.6913], ["Nb", 0.1931, 0.6688, 0.7997], ["O", 0.8167, 0.6896, 0.9632], ["O", 0.7858, 0.6877, 0.9085], ["O", 0.9984, 0.034, 0.8365], ["O", 0.1602, 0.8197, 0.9622], ["Dy", 0.0238, 0.8629, 0.6738], ["O", 0.4873, 0.1626, 0.8159], ["O", 0.2725, 0.5853, 0.8235], ["O", 0.6777, 0.5221, 0.7047], ["Dy", 0.892, 0.5671, 0.7469], ["Dy", 0.6769, 0.2016, 0.9344], ["O", 0.4965, 0.2946, 0.9104], ["O", 0.3702, 0.0602, 0.7537], ["O", 0.6412, 0.8397, 0.9106], ["O", 0.1939, 0.3434, 0.9637], ["O", 0.3787, 0.2881, 0.6918], ["Nb", 0.1168, 0.1349, 0.8682], ["O", 0.032, 0.0193, 0.9018], ["O", 0.1463, 0.5035, 0.9065], ["O", 0.6829, 0.4726, 0.8543], ["Nb", 0.8776, 0.5941, 0.8809], ["O", 0.1643, 0.8274, 0.6436], ["O", 0.6428, 0.0527, 0.7841], ["Nb", 0.7065, 0.6244, 0.827], ["O", 0.6709, 0.35, 0.9642], ["O", 0.3372, 0.6757, 0.6421], ["Dy", 0.1757, 0.6388, 0.6734], ["O", 0.9543, 0.2299, 0.7866], ["O", 0.7321, 0.8162, 0.8171], ["Dy", 0.0184, 0.1899, 0.9359], ["O", 0.5325, 0.6744, 0.6998], ["O", 0.1729, 0.0096, 0.716], ["O", 0.088, 0.3027, 0.8608], ["O", 0.656, 0.8144, 0.965], ["O", 0.2383, 0.4904, 0.6987], ["O", 0.5552, 0.0788, 0.8911], ["Nb", 0.9268, 0.3407, 0.8739], ["O", 0.0436, 0.1722, 0.6881], ["O", 0.0251, 0.5219, 0.9624], ["O", 0.6701, 0.8263, 0.6438]]}, "structure_after_r2scan": {"lattice_angstrom": [[9.228, 5.328, 0.0], [-9.228, 5.328, 0.0], [0.0, 0.0, 45.218]], "sites_fractional": [["Si", 0.0012, 0.4994, 0.6076], ["Si", 0.1667, 0.8289, 0.607], ["Si", 0.9997, 0.9993, 0.6063], ["Si", 0.1667, 0.3337, 0.6046], ["Si", 0.3335, 0.6677, 0.6061], ["Si", 0.3316, 0.1657, 0.6048], ["Si", 0.4985, 0.5017, 0.6066], ["Si", 0.6644, 0.8353, 0.6053], ["Si", 0.4985, 0.0022, 0.6056], ["Si", 0.6683, 0.3349, 0.6048], ["Si", 0.8306, 0.6666, 0.6077], ["Si", 0.8341, 0.1663, 0.6072], ["C", 0.1663, 0.6653, 0.5919], ["C", 0.3309, 0.9986, 0.5922], ["C", 0.1656, 0.1656, 0.5919], ["C", 0.3339, 0.5005, 0.5918], ["C", 0.4998, 0.8364, 0.5923], ["C", 0.5, 0.3348, 0.5924], ["C", 0.6656, 0.6674, 0.5928], ["C", 0.8331, 0.9996, 0.5925], ["C", 0.6677, 0.1674, 0.5924], ["C", 0.834, 0.5023, 0.5933], ["C", 0.9991, 0.8316, 0.5934], ["C", 0.9991, 0.3324, 0.5925], ["Si", 0.1663, 0.6662, 0.5507], ["Si", 0.3325, 0.9992, 0.5504], ["Si", 0.1662, 0.1661, 0.5502], ["Si", 0.3335, 0.5002, 0.5503], ["Si", 0.4999, 0.8341, 0.5504], ["Si", 0.4999, 0.3339, 0.5503], ["Si", 0.6665, 0.6665, 0.5506], ["Si", 0.8333, 0.9999, 0.5506], ["Si", 0.6671, 0.1666, 0.5505], ["Si", 0.8339, 0.5008, 0.5509], ["Si", 0.9996, 0.8324, 0.551], ["Si", 0.9997, 0.3333, 0.5507], ["C", 0.1667, 0.5, 0.5366], ["C", 0.3333, 0.8333, 0.5366], ["C", 0.1667, 1.0, 0.5366], ["C", 0.3333, 0.3333, 0.5366], ["C", 0.5, 0.6667, 0.5366], ["C", 0.5, 0.1667, 0.5366], ["C", 0.6667, 0.5, 0.5366], ["C", 0.8333, 0.8333, 0.5366], ["C", 0.6667, 1.0, 0.5366], ["C", 0.8333, 0.3333, 0.5366], ["C", 0.0, 0.6667, 0.5366], ["C", 0.0, 0.1667, 0.5366], ["Si", 0.1667, 0.5, 0.4947], ["Si", 0.3333, 0.8333, 0.4947], ["Si", 0.1667, 1.0, 0.4947], ["Si", 0.3333, 0.3333, 0.4947], ["Si", 0.5, 0.6667, 0.4947], ["Si", 0.5, 0.1667, 0.4947], ["Si", 0.6667, 0.5, 0.4947], ["Si", 0.8333, 0.8333, 0.4947], ["Si", 0.6667, 1.0, 0.4947], ["Si", 0.8333, 0.3333, 0.4947], ["Si", 0.0, 0.6667, 0.4947], ["Si", 0.0, 0.1667, 0.4947], ["C", 0.1667, 0.6667, 0.4807], ["C", 0.3333, 0.0, 0.4807], ["C", 0.1667, 0.1667, 0.4807], ["C", 0.3333, 0.5, 0.4807], ["C", 0.5, 0.8333, 0.4807], ["C", 0.5, 0.3333, 0.4807], ["C", 0.6667, 0.6667, 0.4807], ["C", 0.8333, 0.0, 0.4807], ["C", 0.6667, 0.1667, 0.4807], ["C", 0.8333, 0.5, 0.4807], ["C", 0.0, 0.8333, 0.4807], ["C", 0.0, 0.3333, 0.4807], ["Si", 0.1667, 0.6667, 0.439], ["Si", 0.3333, 0.0, 0.439], ["Si", 0.1667, 0.1667, 0.439], ["Si", 0.3333, 0.5, 0.439], ["Si", 0.5, 0.8333, 0.439], ["Si", 0.5, 0.3333, 0.439], ["Si", 0.6667, 0.6667, 0.439], ["Si", 0.8333, 0.0, 0.439], ["Si", 0.6667, 0.1667, 0.439], ["Si", 0.8333, 0.5, 0.439], ["Si", 0.0, 0.8333, 0.439], ["Si", 0.0, 0.3333, 0.439], ["C", 1.0, 0.5, 0.4252], ["C", 0.1667, 0.8333, 0.4252], ["C", 0.0, 0.0, 0.4252], ["C", 0.1667, 0.3333, 0.4252], ["C", 0.3333, 0.6667, 0.4252], ["C", 0.3333, 0.1667, 0.4252], ["C", 0.5, 0.5, 0.4252], ["C", 0.6667, 0.8333, 0.4252], ["C", 0.5, 1.0, 0.4252], ["C", 0.6667, 0.3333, 0.4252], ["C", 0.8333, 0.6667, 0.4252], ["C", 0.8333, 0.1667, 0.4252], ["Si", 1.0, 0.5, 0.3833], ["Si", 0.1667, 0.8333, 0.3833], ["Si", 0.0, 0.0, 0.3833], ["Si", 0.1667, 0.3333, 0.3833], ["Si", 0.3333, 0.6667, 0.3833], ["Si", 0.3333, 0.1667, 0.3833], ["Si", 0.5, 0.5, 0.3833], ["Si", 0.6667, 0.8333, 0.3833], ["Si", 0.5, 1.0, 0.3833], ["Si", 0.6667, 0.3333, 0.3833], ["Si", 0.8333, 0.6667, 0.3833], ["Si", 0.8333, 0.1667, 0.3833], ["C", 0.1667, 0.6667, 0.3694], ["C", 0.3333, 0.0, 0.3694], ["C", 0.1667, 0.1667, 0.3694], ["C", 0.3333, 0.5, 0.3694], ["C", 0.5, 0.8333, 0.3694], ["C", 0.5, 0.3333, 0.3694], ["C", 0.6667, 0.6667, 0.3694], ["C", 0.8333, 0.0, 0.3694], ["C", 0.6667, 0.1667, 0.3694], ["C", 0.8333, 0.5, 0.3694], ["C", 0.0, 0.8333, 0.3694], ["C", 0.0, 0.3333, 0.3694], ["H", 0.1667, 0.6667, 0.3457], ["H", 0.3333, 0.0, 0.3457], ["H", 0.1667, 0.1667, 0.3457], ["H", 0.3333, 0.5, 0.3457], ["H", 0.5, 0.8333, 0.3457], ["H", 0.5, 0.3333, 0.3457], ["H", 0.6667, 0.6667, 0.3457], ["H", 0.8333, 0.0, 0.3457], ["H", 0.6667, 0.1667, 0.3457], ["H", 0.8333, 0.5, 0.3457], ["H", 0.0, 0.8333, 0.3457], ["H", 0.0, 0.3333, 0.3457], ["Si", 0.0021, 0.5015, 0.9993], ["Si", 0.1673, 0.83, 0.999], ["Si", 0.0003, 0.0009, 0.0007], ["Si", 0.1717, 0.3351, 0.9998], ["Si", 0.3322, 0.6656, 0.0003], ["Si", 0.3337, 0.1678, 0.0004], ["Si", 0.5022, 0.4996, 0.0017], ["Si", 0.6641, 0.8302, 0.001], ["Si", 0.5039, 0.003, 0.998], ["Si", 0.6681, 0.3351, 0.9996], ["Si", 0.8293, 0.6677, 0.0001], ["Si", 0.8338, 0.1679, 0.0002], ["C", 0.1673, 0.6665, 0.0142], ["C", 0.3336, 0.9995, 0.0122], ["C", 0.1671, 0.1667, 0.0142], ["C", 0.336, 0.5013, 0.0139], ["C", 0.499, 0.8337, 0.0132], ["C", 0.5004, 0.333, 0.0143], ["C", 0.6656, 0.6658, 0.0151], ["C", 0.8321, 0.9989, 0.0136], ["C", 0.6682, 0.1684, 0.014], ["C", 0.8353, 0.5029, 0.013], ["C", 0.0007, 0.8331, 0.013], ["C", 0.0029, 0.3348, 0.0132], ["Si", 0.1667, 0.6667, 0.0556], ["Si", 0.3333, 0.9997, 0.0549], ["Si", 0.1666, 0.1666, 0.0557], ["Si", 0.3337, 0.5002, 0.0558], ["Si", 0.4996, 0.8336, 0.0553], ["Si", 0.5, 0.333, 0.0558], ["Si", 0.6663, 0.6662, 0.0563], ["Si", 0.8327, 0.9997, 0.0556], ["Si", 0.6668, 0.1669, 0.0554], ["Si", 0.834, 0.5005, 0.0552], ["Si", 0.0003, 0.833, 0.0553], ["Si", 0.0005, 0.3338, 0.0553], ["C", 0.1667, 0.5, 0.0695], ["C", 0.3333, 0.8333, 0.0695], ["C", 0.1667, 1.0, 0.0695], ["C", 0.3333, 0.3333, 0.0695], ["C", 0.5, 0.6667, 0.0695], ["C", 0.5, 0.1667, 0.0695], ["C", 0.6667, 0.5, 0.0695], ["C", 0.8333, 0.8333, 0.0695], ["C", 0.6667, 1.0, 0.0695], ["C", 0.8333, 0.3333, 0.0695], ["C", 0.0, 0.6667, 0.0695], ["C", 0.0, 0.1667, 0.0695], ["Si", 0.1667, 0.5, 0.1114], ["Si", 0.3333, 0.8333, 0.1114], ["Si", 0.1667, 1.0, 0.1114], ["Si", 0.3333, 0.3333, 0.1114], ["Si", 0.5, 0.6667, 0.1114], ["Si", 0.5, 0.1667, 0.1114], ["Si", 0.6667, 0.5, 0.1114], ["Si", 0.8333, 0.8333, 0.1114], ["Si", 0.6667, 1.0, 0.1114], ["Si", 0.8333, 0.3333, 0.1114], ["Si", 0.0, 0.6667, 0.1114], ["Si", 0.0, 0.1667, 0.1114], ["C", 0.1667, 0.6667, 0.1253], ["C", 0.3333, 0.0, 0.1253], ["C", 0.1667, 0.1667, 0.1253], ["C", 0.3333, 0.5, 0.1253], ["C", 0.5, 0.8333, 0.1253], ["C", 0.5, 0.3333, 0.1253], ["C", 0.6667, 0.6667, 0.1253], ["C", 0.8333, 0.0, 0.1253], ["C", 0.6667, 0.1667, 0.1253], ["C", 0.8333, 0.5, 0.1253], ["C", 0.0, 0.8333, 0.1253], ["C", 0.0, 0.3333, 0.1253], ["Si", 0.1667, 0.6667, 0.1671], ["Si", 0.3333, 0.0, 0.1671], ["Si", 0.1667, 0.1667, 0.1671], ["Si", 0.3333, 0.5, 0.1671], ["Si", 0.5, 0.8333, 0.1671], ["Si", 0.5, 0.3333, 0.1671], ["Si", 0.6667, 0.6667, 0.1671], ["Si", 0.8333, 0.0, 0.1671], ["Si", 0.6667, 0.1667, 0.1671], ["Si", 0.8333, 0.5, 0.1671], ["Si", 0.0, 0.8333, 0.1671], ["Si", 0.0, 0.3333, 0.1671], ["C", 1.0, 0.5, 0.1809], ["C", 0.1667, 0.8333, 0.1809], ["C", 0.0, 0.0, 0.1809], ["C", 0.1667, 0.3333, 0.1809], ["C", 0.3333, 0.6667, 0.1809], ["C", 0.3333, 0.1667, 0.1809], ["C", 0.5, 0.5, 0.1809], ["C", 0.6667, 0.8333, 0.1809], ["C", 0.5, 1.0, 0.1809], ["C", 0.6667, 0.3333, 0.1809], ["C", 0.8333, 0.6667, 0.1809], ["C", 0.8333, 0.1667, 0.1809], ["Si", 1.0, 0.5, 0.2227], ["Si", 0.1667, 0.8333, 0.2227], ["Si", 0.0, 0.0, 0.2227], ["Si", 0.1667, 0.3333, 0.2227], ["Si", 0.3333, 0.6667, 0.2227], ["Si", 0.3333, 0.1667, 0.2227], ["Si", 0.5, 0.5, 0.2227], ["Si", 0.6667, 0.8333, 0.2227], ["Si", 0.5, 1.0, 0.2227], ["Si", 0.6667, 0.3333, 0.2227], ["Si", 0.8333, 0.6667, 0.2227], ["Si", 0.8333, 0.1667, 0.2227], ["C", 0.1667, 0.6667, 0.2367], ["C", 0.3333, 0.0, 0.2367], ["C", 0.1667, 0.1667, 0.2367], ["C", 0.3333, 0.5, 0.2367], ["C", 0.5, 0.8333, 0.2367], ["C", 0.5, 0.3333, 0.2367], ["C", 0.6667, 0.6667, 0.2367], ["C", 0.8333, 0.0, 0.2367], ["C", 0.6667, 0.1667, 0.2367], ["C", 0.8333, 0.5, 0.2367], ["C", 0.0, 0.8333, 0.2367], ["C", 0.0, 0.3333, 0.2367], ["H", 0.1667, 0.6667, 0.2603], ["H", 0.3333, 0.0, 0.2603], ["H", 0.1667, 0.1667, 0.2603], ["H", 0.3333, 0.5, 0.2603], ["H", 0.5, 0.8333, 0.2603], ["H", 0.5, 0.3333, 0.2603], ["H", 0.6667, 0.6667, 0.2603], ["H", 0.8333, 0.0, 0.2603], ["H", 0.6667, 0.1667, 0.2603], ["H", 0.8333, 0.5, 0.2603], ["H", 0.0, 0.8333, 0.2603], ["H", 0.0, 0.3333, 0.2603], ["O", 0.3345, 0.7923, 0.9141], ["O", 0.1115, 0.7599, 0.822], ["O", 0.8352, 0.1581, 0.6429], ["O", 0.4686, 0.5301, 0.9125], ["O", 0.1158, 0.0271, 0.7747], ["O", 0.3005, 0.1617, 0.8604], ["O", 0.337, 0.1866, 0.9638], ["O", 0.0335, 0.7373, 0.7622], ["O", 0.2183, 0.4341, 0.7588], ["O", 0.3802, 0.8368, 0.8127], ["O", 0.7905, 0.3829, 0.8977], ["Nb", 0.4883, 0.7323, 0.8224], ["O", 0.3606, 0.272, 0.7443], ["O", 0.3834, 0.7013, 0.8663], ["O", 0.3406, 0.1739, 0.6417], ["Nb", 0.5427, 0.29, 0.7304], ["Nb", 0.3889, 0.3295, 0.9339], ["O", 0.5632, 0.1609, 0.7018], ["Nb", 0.5044, 0.8644, 0.8899], ["O", 0.8634, 0.1912, 0.9056], ["O", 0.0015, 0.0041, 0.9642], ["Dy", 0.9972, 0.8325, 0.9357], ["O", 0.2582, 0.7109, 0.7652], ["O", 0.0202, 0.1603, 0.7368], ["Nb", 0.662, 0.6975, 0.6689], ["Dy", 0.8055, 0.0444, 0.8231], ["O", 0.2312, 0.2745, 0.9074], ["Dy", 0.5369, 0.218, 0.8638], ["O", 0.7828, 0.2176, 0.8477], ["Dy", 0.9824, 0.8358, 0.803], ["Nb", 0.3018, 0.3511, 0.6732], ["O", 0.8718, 0.7092, 0.8514], ["Dy", 0.9209, 0.0868, 0.6759], ["O", 0.9169, 0.3639, 0.7346], ["O", 0.6597, 0.3282, 0.642], ["Nb", 0.6374, 0.6714, 0.9352], ["O", 0.6001, 0.9093, 0.8493], ["Nb", 0.1688, 0.117, 0.7395], ["Nb", 0.1749, 0.6342, 0.9349], ["O", 0.9989, 0.4753, 0.7882], ["Nb", 0.1986, 0.8092, 0.7348], ["O", 0.0565, 0.6915, 0.7042], ["O", 0.5117, 0.5011, 0.9641], ["Dy", 0.3029, 0.4785, 0.8743], ["O", 0.5005, 0.5114, 0.6439], ["O", 0.3211, 0.7605, 0.7124], ["Nb", 0.4736, 0.0142, 0.7899], ["Dy", 0.3881, 0.6255, 0.7387], ["O", 0.9839, 0.52, 0.8593], ["O", 0.84, 0.1716, 0.964], ["Nb", 0.5095, 0.1858, 0.6635], ["O", 0.4935, 0.5572, 0.8392], ["O", 0.6358, 0.2835, 0.7631], ["O", 0.7714, 0.5899, 0.7949], ["O", 0.4944, 0.026, 0.6421], ["O", 0.3145, 0.6521, 0.9638], ["O", 0.5185, 0.0137, 0.9627], ["Nb", 0.0214, 0.3205, 0.7615], ["O", 0.1775, 0.3332, 0.641], ["O", 0.8184, 0.673, 0.645], ["O", 0.496, 0.6943, 0.7833], ["O", 0.0312, 0.6752, 0.9094], ["O", 0.0, 0.9981, 0.6427], ["O", 0.0047, 0.4996, 0.643], ["O", 0.8257, 0.8502, 0.6889], ["Nb", 0.1644, 0.6416, 0.8029], ["O", 0.8124, 0.6815, 0.9637], ["O", 0.7803, 0.6713, 0.9094], ["O", 0.0011, 0.0089, 0.8367], ["O", 0.1564, 0.8104, 0.9624], ["Dy", 0.0225, 0.8349, 0.6742], ["O", 0.485, 0.1397, 0.8179], ["O", 0.2585, 0.5607, 0.8231], ["O", 0.6819, 0.4754, 0.7226], ["Dy", 0.8502, 0.5074, 0.7556], ["Dy", 0.6725, 0.1876, 0.9354], ["O", 0.4945, 0.2778, 0.9114], ["O", 0.3649, 0.9979, 0.7541], ["O", 0.63, 0.8194, 0.9099], ["O", 0.1883, 0.3351, 0.9638], ["O", 0.451, 0.3119, 0.6876], ["Nb", 0.1162, 0.1154, 0.8685], ["O", 0.0276, 0.003, 0.902], ["O", 0.1422, 0.4883, 0.9074], ["O", 0.67, 0.4541, 0.8572], ["Nb", 0.8715, 0.577, 0.8824], ["O", 0.1657, 0.8195, 0.6432], ["O", 0.6451, 0.0175, 0.7881], ["Nb", 0.6918, 0.6033, 0.8302], ["O", 0.6678, 0.3406, 0.9642], ["O", 0.3413, 0.6712, 0.6413], ["Dy", 0.1799, 0.6157, 0.6731], ["O", 0.9552, 0.2012, 0.7937], ["O", 0.7203, 0.7951, 0.8196], ["Dy", 0.0166, 0.18, 0.9363], ["O", 0.5476, 0.6476, 0.7009], ["O", 0.1586, 0.9614, 0.7155], ["O", 0.078, 0.2785, 0.862], ["O", 0.6529, 0.8048, 0.9648], ["O", 0.2656, 0.4746, 0.6952], ["O", 0.5499, 0.0597, 0.8926], ["Nb", 0.9219, 0.3239, 0.8744], ["O", 0.155, 0.1798, 0.6898], ["O", 0.0193, 0.5124, 0.9628], ["O", 0.6545, 0.8286, 0.6423]]}, "definitions": "The barrier for holes is the channel's valence edge less the insulator's, and that for electrons is the insulator's conduction edge less the channel's. By our own rule, the glass's valence edge passes over one filled level for every 20 anions, which in oxides usually puts it 0.2 to 0.7 eV under the highest, and with nitrogen can put it further. Its conduction edge passes over up to as many empty levels that are spread over fewer than ten atoms.", "run_times": ["r²SCAN and HSE06 on the channel's crystal in our DFT code (8 atoms): 8 s on 16 vCPUs (Intel Xeon).", "melt, quench and vibrations of the glass with PET-MAD, 6 runs (99 atoms): 1,529 to 1,780 s each on 4 vCPUs (AMD EPYC).", "r²SCAN relaxation of the glass in our DFT code, 6 runs (99 atoms): 375 to 943 s each on 16 vCPUs (Intel Xeon).", "levels of the glass in our DFT code, once with HSE06 and twice with dielectric-dependent PBE0, 6 runs (99 atoms): 357 to 596 s each on 16 vCPUs (Intel Xeon).", "melt and quench of the insulator on the channel with PET-MAD, 10 runs (273 atoms): 925 to 1,387 s each on 16 vCPUs (AMD EPYC, Intel Xeon).", "r²SCAN relaxation of the stack in our DFT code, 10 runs (369 atoms): 254 to 592 s each on 16 vCPUs (Intel Xeon)."]}